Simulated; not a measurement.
{"formula": "Zr2BrCl5", "space_group": "Amm2", "property": "effective masses", "method": {"name": "r²SCAN+rVV10 without spin–orbit coupling or phonons, as the bare bands' conductivity masses, averaged over each edge's carriers at 300 K", "program": "The DFT code and BoltzTraP2 26.3.1"}, "notes": ["A carrier's mass is the harmonic mean over directions.", "The distance to the next band is the least at one k-point, among the states within 0.1 eV of the edge.", "Values are capped at 50 mₑ. A heavier mass is only rough, and the interpolation's noise can make it far too light.", "Coordinates of k are in the reciprocal axes of the conventional cell."], "caution": "Some of these results are doubtful; see the notes after them.", "structure": {"cell": {"a": 6.1, "b": 10.992, "c": 6.489}, "sites": [["Zr", "4c", 0.2622, 0, 0], ["Br", "2a", 0, 0, 0.3365], ["Cl", "2b", 0.5, 0, 0.6799], ["Cl", "4d", 0, 0.1583, 0.8453], ["Cl", "4e", 0.5, 0.1642, 0.1555]], "relaxed_in": "r²SCAN+rVV10", "starting_structure": "a calculated one from the Open Quantum Materials Database"}, "values": {"electron_mass_mₑ": 2.7, "electron_masses_by_direction_mₑ": {"along c": 1.8, "along b": 2.5, "along a": 6.6}, "electron_density_of_states_mass_mₑ": 4.6, "effective_density_of_conduction_states_at_300_K_per_cm3": 2.4e+20, "conduction_bottom_at": "zone-boundary point k = (0, 0.5, 0.5)", "distance_to_the_next_conduction_band_eV": 0.09, "hole_mass_mₑ": 0.29, "hole_masses_by_direction_mₑ": {"along a": 0.096, "along b": "over 50", "along c": "over 50"}, "hole_density_of_states_mass_mₑ": 4.8, "effective_density_of_valence_states_at_300_K_per_cm3": 2.6e+20, "valence_top_at": "zone-boundary point k = (0.5, 0.5, 0.5)", "distance_to_the_next_valence_band_eV": "over 3"}, "ground_state": {"method": "r²SCAN+rVV10", "program": "dft", "energy_above_hull_meV_per_atom": 13, "magnetic_order": "none"}, "notes_on_the_results": {"notes": ["Holes, whose edge lies at the zone-boundary point k = (0.5, 0.5, 0.5): 0.096 mₑ along a, 100 along b and 130 along c, with a harmonic mean of 0.29. Their density-of-states mass, with all bands and valleys, is 4.78 mₑ. At the edge's own wavevector, the next band lies 3.58 eV lower. Among the states within 0.1 eV of the edge, that vertical distance falls to about 3.42 eV.", "The gap of these bands, 0.46 eV, is well under HSE06's with spin–orbit coupling, 1.10, so a light band's mass is probably too light.", "The remaining notes are on the crystal's structure and ground state.", "In r²SCAN+rVV10, a gap as narrow as this crystal's is often half the real one, or less."], "on_the_method": {"known_error": "These bands' gap is far from HSE06's, which our tests don't cover, and a light band's mass can then be off by a factor of two or more."}}, "run_times": {"this_property": ["r²SCAN+rVV10 single point with band energies, 2 runs (8 atoms, 5×5×5 k-mesh): 7 s (bands at 1 k-point) and 11 s (bands at 48 k-points) on 4 vCPUs (AMD EPYC).", "r²SCAN+rVV10 single point with band energies, 5 runs (8 atoms, 5×5×5 k-mesh): from 9 s (bands at 252 k-points) to 18 s (bands at 280 k-points) on 16 vCPUs (Intel Xeon), summing to 66 s.", "BoltzTraP2, band interpolation and Boltzmann transport (8 atoms, 5 bands, 793 irreducible k-points): 21 s on 4 vCPUs (Intel Xeon).", "Together these used 20 vCPU-minutes."]}}